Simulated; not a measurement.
{"formula": "CaCrP2O7", "space_group": "P-1", "property": "dielectric response", "method": {"name": "r²SCAN+U (U = 1 eV on Cr) finite displacements for the vibrations and the Born charges, by forces and Berry phases, and HSE06 perturbation theory for the electronic permittivity, at 0 K, in its magnetic order", "program": "dft", "known_error": "In our tests of this method on magnetic insulators in which HSE06 gave a value, most of them with a U, the electronic permittivity was typically 5% from the measured one (12 crystals, whose mean errors reached 10%), and the static one typically 7% (15, many measured at room temperature, whose mean errors reached 21%)."}, "notes": ["Perturbation theory here doesn't take r²SCAN with spin, so the electronic permittivity is HSE06's, on the same structure.", "The indices and the reflectance, at normal incidence, hold well below the gap and above the vibrations, and the polarisability is by Clausius and Mossotti's relation. A single permittivity is a mean over directions, and the single index and the reflectance follow from the mean electronic permittivity. The principal indices are listed lowest first, and the birefringence is their spread.", "Tensors have x along a and y in the plane of a and b, and a Born tensor is that of the atom at its site's listed position, with a row for each direction of the field. An element's sites are numbered in the structure's order.", "The listed frequencies are harmonic, at Γ and transverse, with each degenerate set given once. Stability away from Γ wasn't calculated.", "The remaining notes are on the crystal's structure and ground state.", "In our tests on oxides, the gap in r²SCAN with a U missed measured ones by 0.5 eV on average, and was about as often too wide as too narrow.", "r²SCAN+U can choose the wrong magnetic order, or give one to a crystal that really has none."], "caution": "The crystal's structure or ground state is in some doubt; see the notes after the results.", "structure": {"cell": {"a": 6.398, "b": 6.45, "c": 7.052, "alpha": 67.43, "beta": 84.96, "gamma": 82.29}, "sites": [["Ca", "2i", 0.151, 0.226, 0.353], ["Cr", "2i", 0.333, 0.3988, 0.7388], ["P", "2i", 0.1611, 0.7359, 0.2377], ["P", "2i", 0.3638, 0.8656, 0.8227], ["O", "2i", 0.0136, 0.4004, 0.7714], ["O", "2i", 0.0908, 0.8848, 0.3562], ["O", "2i", 0.2211, 0.8999, 0.0118], ["O", "2i", 0.2524, 0.7138, 0.7544], ["O", "2i", 0.3516, 0.5625, 0.3227], ["O", "2i", 0.357, 0.109, 0.6641], ["O", "2i", 0.4169, 0.2329, 0.1031]], "relaxed_in": "r²SCAN+U (U = 1 eV on Cr)", "starting_structure": "a calculated one from the Materials Project"}, "values": {"static_permittivity": 7.26, "electronic_permittivity": 2.79, "ionic_permittivity": 4.48, "refractive_index": 1.67, "principal_refractive_indices": [1.653, 1.673, 1.682], "birefringence": 0.029, "reflectance_below_the_gap": 0.063, "electronic_polarisability_Å3_per_formula_unit": 11.9, "static_permittivity_tensor": [[7.38, 0.3, 1.1], [0.3, 6.3, 0.09], [1.1, 0.09, 8.12]], "electronic_permittivity_tensor": [[2.8, 0.01, 0], [0.01, 2.83, -0.01], [0, -0.01, 2.73]], "born_charges_e": [{"site": "Ca", "mean": 2.52, "tensor": [[2.48, 0, -0.22], [0, 2.66, 0.03], [-0.07, 0.06, 2.43]]}, {"site": "Cr", "mean": 2.29, "tensor": [[2.56, 0.13, 0.04], [0.02, 2.5, 0.07], [-0.03, 0.05, 1.8]]}, {"site": "P1", "mean": 3.64, "tensor": [[3.83, 0.04, -0.18], [-0.16, 3.46, 0.26], [-0.14, -0.25, 3.63]]}, {"site": "P2", "mean": 3.56, "tensor": [[3.42, -0.14, 0.02], [0.31, 3.76, -0.31], [-0.09, 0.17, 3.49]]}, {"site": "O1", "mean": -1.73, "tensor": [[-2.59, -0.52, 0.05], [-0.34, -1.62, 0.05], [0.03, 0.14, -0.99]]}, {"site": "O2", "mean": -1.72, "tensor": [[-1.37, 0.08, 0.23], [0.1, -2.24, -0.52], [0.19, -0.48, -1.56]]}, {"site": "O3", "mean": -1.81, "tensor": [[-1.36, 0.12, 0.77], [0.14, -1.17, -0.1], [0.79, -0.08, -2.91]]}, {"site": "O4", "mean": -1.68, "tensor": [[-1.5, -0.35, -0.22], [-0.55, -2.43, -0.27], [-0.36, -0.39, -1.13]]}, {"site": "O5", "mean": -1.73, "tensor": [[-2.31, 0.38, -0.18], [0.29, -1.4, 0.21], [-0.12, 0.28, -1.47]]}, {"site": "O6", "mean": -1.7, "tensor": [[-1.12, -0.07, -0.12], [-0.06, -2.3, 0.52], [-0.12, 0.53, -1.69]]}, {"site": "O7", "mean": -1.62, "tensor": [[-2.04, 0.32, -0.21], [0.24, -1.23, 0.06], [-0.09, -0.04, -1.6]]}], "infrared_active_frequencies_cm-1": [128, 137, 163, 169, 182, 192, 203, 207, 249, 291, 316, 350, 358, 390, 393, 420, 490, 522, 543, 560, 570, 604, 728, 951, 1021, 1031, 1054, 1080, 1142, 1161], "permittivity_that_each_adds": [0.74, 0.34, 0.14, 0.43, 0.09, 0.11, 0.13, 0.2, 0.35, 0.24, 0.33, 0.05, 0.05, 0.08, 0.11, 0.03, 0.05, 0.26, 0.04, 0.05, 0.03, 0.03, 0.03, 0.13, 0.03, 0.02, 0.15, 0.14, 0.05, 0.05], "other_optical_frequencies_cm-1": [87, 91, 107, 130, 133, 149, 163, 173, 192, 212, 229, 260, 296, 313, 346, 372, 379, 393, 423, 487, 515, 548, 558, 592, 607, 753, 934, 1019, 1048, 1057, 1088, 1125, 1173], "highest_polar_longitudinal_frequency_cm-1": 1229}, "ground_state": {"method": "r²SCAN+U", "program": "dft", "energy_above_hull_meV_per_atom": 26, "magnetic_order": "ferromagnetic", "kind_of_order_is_decided_in_this_method": false}, "notes_on_the_results": {"notes": ["Of the 4.48 that the ions add to the mean permittivity, 0.74 comes from the vibration at 128 cm⁻¹ (kinetic energy 33% O, 32% Ca and 28% Cr) and 0.43 from that at 169 cm⁻¹ (60% O and 23% Ca). The polar vibrations' mean frequency, weighted by what each adds and taken over inverse squares, is 199 cm⁻¹.", "The lowest optical vibration's kinetic energy is 51% O, 23% Cr and 18% P, and the highest one's 58% O and 41% P.", "The structure's symmetry forbids piezoelectricity.", "For comparison, the crystal was relaxed again and calculated wholly in PBEsol, with a U of 2.8 eV on Cr. Its volume there is the same. That gives a mean electronic permittivity of 3.10 and a static one of 7.88, with the lowest vibration at 85 cm⁻¹. That relaxation, and any run in PBEsol with phonons or Berry phases, count in this record's times, but not in its values.", "The remaining notes are on the crystal's structure and ground state.", "Another structure of this formula, a measured one (COD 1534853) in space group P-1 too but with its atoms arranged differently, lies 10 meV per atom below the crystal.", "The magnetic order is undecided, since the lowest states are too close to rank with confidence."]}, "run_times": {"this_property": ["r²SCAN+U finite-difference Γ-point phonons with their ground state (22 atoms, 72 k-points, spin-polarised): 38 min on 16 vCPUs (AMD EPYC).", "r²SCAN+U single point with Berry-phase polarisation, 67 runs (22 atoms, 100 k-points, spin-polarised): 90 s to 2.5 min each on 16 vCPUs (AMD EPYC), summing to 2.1 h.", "HSE06 single point (22 atoms, 3×3×3 k-mesh, spin-polarised): 3.5 min on 16 vCPUs (AMD EPYC).", "HSE06 DFPT permittivity and Born charges with their ground state (22 atoms, 3×3×3 k-mesh, spin-polarised): 16 min on 32 vCPUs (AMD EPYC).", "PBEsol+U single point, 4 runs (22 atoms, spin-polarised): from 14 s (3×3×3 k-mesh, light settings) to 22 s (36 k-points) on 4 vCPUs (AMD EPYC), summing to 76 s.", "PBEsol+U single point (22 atoms, 160 k-points, spin-polarised): 27 s on 16 vCPUs (AMD EPYC).", "PBEsol+U search for the lowest filling of the orbitals, 2 runs (22 atoms, 12 k-points, spin-polarised, light settings): 10 to 30 s each on 4 vCPUs (AMD EPYC).", "PBEsol+U relaxation (22 atoms, 36 k-points, spin-polarised, 6 steps): 15 s on 16 vCPUs (AMD EPYC).", "PBEsol+U single point with band energies, 2 runs (22 atoms, 160 k-points, spin-polarised): 39 s (bands at 52 k-points) and 45 s (bands at 155 k-points) on 16 vCPUs (AMD EPYC).", "PBEsol+U DFPT Γ-point phonons, permittivity and Born charges with their ground state (22 atoms, 72 k-points, spin-polarised): 24 min on 16 vCPUs (AMD EPYC).", "Together these used 60 vCPU-hours."]}}